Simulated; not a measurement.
{"formula": "Li3SmSb2", "space_group": "P-3m1", "property": "point defect", "of": {"defect": "Zr on Sm's site"}, "method": {"name": "HSE06 supercell at one k-point, with the atoms held where r²SCAN left them after a search in PBEsol, and corrected for its size", "program": "VASP 6.6.1, with our DFT code for the band gap and the permittivities, and pydefect 0.10.1 for the correction", "known_error": "Twenty donors' levels were 0.13 eV from measured ones on average, but the eight deeper than 0.1 eV were 0.3 off and the worst 1.2; those tests had no host whose gap r²SCAN closes."}, "notes": ["Charges from +1 to −1 were calculated, in a supercell of 54 atoms whose images lie 10.7 Å apart. There, at one mean-value k-point, away from Γ, VASP relaxed ten defect structures with PBEsol, and then, with r²SCAN, the best at each charge that the defect held. A relaxation stops, often at its first step in the second functional, once it is predicted to gain under 4 meV more in the first or 8 meV in the second, and that gain is counted. One that runs out of steps may have up to 50 meV left. The size correction (after Kumagai and Oba) uses a static permittivity of 26 to 29 by axis, from our DFT code's perturbation theory with r²SCAN. That functional gives this crystal next to no gap, so the permittivity is a rough one, from a coarse k-mesh that avoids the points of high symmetry, and with the response to a field in HSE06.", "Only the nearest neighbours are listed, so longer bonds may be left out.", "The remaining notes are on the crystal's structure and ground state.", "Sm is calculated as trivalent, with its 4f electrons held in the core, so their moment and levels are left out. Its PAW file is pslibrary's, regenerated with an added f projector that was set by agreement with VASP.", "The ground state's values with spin–orbit coupling are our DFT code's without it, plus the changes that VASP finds in r²SCAN, since our DFT code can't add it with our PAW files that hold 4f electrons in the core."], "caution": "Some of these results are doubtful; see the notes after them.", "structure": {"cell": {"a": 4.567, "c": 7.279}, "sites": [["Li", "1a", 0, 0, 0], ["Li", "2d", "1/3", "2/3", 0.1463], ["Sm", "1b", 0, 0, 0.5], ["Sb", "2d", "1/3", "2/3", 0.7526]], "relaxed_in": "r²SCAN", "starting_structure": "a calculated one from the Materials Project"}, "values": {"stable_charges": [1, 0], "further_charges_may_be_stable": true, "transition_levels": [{"charges": "+1/0", "above_valence_band_eV": null, "below_conduction_band_eV": null}]}, "ground_state": {"method": "r²SCAN", "program": "our DFT code", "energy_above_hull_meV_per_atom": 0, "magnetic_order_without_4f_moments": "none"}, "notes_on_the_results": {"notes": ["VASP then ran HSE06 on two of the defect's structures and on the perfect cell, with the atoms held. Those are the states that were stable in r²SCAN or might become so, with any other spin that lay lowest in PBEsol but that neither of the two could hold, and the hybrid hasn't tested any other charge. The valence-band top is the perfect cell's highest level, moved by r²SCAN's step from its k-point to the true top, and the gap of 0.1 eV is HSE06's by our DFT code. Spin–orbit coupling is left out, and may narrow that gap by up to a few tenths of an eV. The 4f electrons of Sm are held in the core, so any band edge, level or trapping that they would bring is left out.", "As the Fermi level rises through the gap, the defect's charge goes from +1 to 0. (+1/0) isn't settled: at a charge of 0, not every starting structure settled in the search for a distortion that traps its electron. It isn't known whether the defect can turn negative.", "Counting from the valence-band top, the study from r²SCAN's energies, in the same gap, has (+1/0) not settled.", "At a charge of +1, it has 6 Sb at 3.09 Å and 8 Li at 3.58 to 3.68 Å, where Sm had 6 Sb at 3.21 Å and 8 Li at 3.64 to 3.68 Å.", "Where Zr has a partly filled d or f shell, its levels are less sure, since its structures and spins come from semilocal functionals, and a hybrid too can misplace such a shell. At a charge of −1 the extra electrons spread widely from each of the search's usual starting structures that settled in PBEsol, whose conduction band lies too low. So four distorted starting structures were relaxed again at a k-point where that band lies 0.12 eV higher. None gave a settled structure with those electrons localised in the gap. A DX centre isn't ruled out.", "These further numbers aren't settled. By HSE06's own states, at +1 and 0, (+1/0) lies 0.01 eV inside the conduction band.", "In r²SCAN the crystal's bands meet or nearly do, so its step to the valence-band top is rough.", "The remaining notes are on the crystal's structure and ground state.", "The ground state's bands, in r²SCAN, touch or overlap only slightly, and that functional can close a real gap."]}, "run_times": {"this_property": ["Our DFT code, r²SCAN single point, 2 runs (6 atoms): 6 s (100 k-points) and 9 s (320 k-points) on 4 vCPUs (Intel Xeon).", "Our DFT code, HSE06 single point (6 atoms, 144 k-points): 17 s on 16 vCPUs (AMD EPYC).", "Our DFT code, r²SCAN single point with band energies (6 atoms, 196 k-points, bands at 4 k-points): 7 s on 4 vCPUs (Intel Xeon).", "Our DFT code, r²SCAN DFPT permittivity and Born charges with their ground state, stopped by an error (6 atoms, 75 k-points): 41 s on 16 vCPUs (Intel Xeon).", "Our DFT code, HSE06 DFPT permittivity and Born charges with their ground state (6 atoms, 75 k-points): 8.2 min on 16 vCPUs (AMD EPYC).", "Our DFT code, r²SCAN DFPT Γ-point phonons with their ground state (6 atoms, 75 k-points): 5.8 min on 4 vCPUs (Intel Xeon).", "pydefect, finite-size charge corrections, 10 runs: 1 to 3 s each on 4 vCPUs (AMD EPYC), summing to 25 s.", "Its runs, timed or not, include those on the perfect crystal, and the semilocal search for the defect's structures."]}}